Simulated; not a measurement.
{"formula": "GeAs2Te4", "space_group": "R-3m", "property": "refractive index and optical absorption", "method": {"name": "r²SCAN+rVV10 by independent particles, moved to HSE06's gap, without excitons, local fields, phonons or spin–orbit coupling", "program": "dft", "known_error": "In our tests on 54 crystals with direct gaps over 1.2 eV, it missed the refractive index measured below the gap by 3% on average, while Abbe numbers were about a quarter too high, and absorption near the edge was often only half the measured."}, "notes": ["Local fields would lower the index and the absorption most for light polarised perpendicular to its layers. In our tests on four layered semiconductors, that index less the one within the layers was 0.2 to 0.6 too high, so a large birefringence may be half the real one, and a small one many times too small or of the wrong sign.", "Coordinates of k are in the reciprocal axes of the conventional cell.", "The remaining notes are on the crystal's structure and ground state.", "The ground state's two gaps alone don't show whether spin–orbit coupling has inverted the bands.", "With spin–orbit coupling a gap in r²SCAN+rVV10 is usually too narrow, unless the bands are inverted, so it needn't be nearer the real one than the gap without."], "caution": "Some of these results are doubtful; see the notes after them.", "structure": {"cell": {"a": 4.094, "c": 39.771}, "sites": [["Ge", "3a", 0, 0, 0], ["As", "6c", 0, 0, 0.4237], ["Te", "6c", 0, 0, 0.1295], ["Te", "6c", 0, 0, 0.2896]], "relaxed_in": "r²SCAN+rVV10", "starting_structure": "a calculated one from the Materials Project"}, "values": {"refractive_index_at_long_wavelengths": 7.83, "electronic_permittivity": 61.4, "refractive_index_at_589_nm": 4.67, "refractive_index_at_589_nm_by_polarisation": {"across c": 4.42, "along c": 5.2}, "birefringence_at_long_wavelengths": 0.691, "birefringence_at_589_nm": 0.784, "abbe_number": null, "onset_of_direct_absorption_at_1_per_μm_eV": 0.67, "onset_above_band_gap_eV": 0.23, "onset_of_direct_absorption_at_10_per_μm_eV": 0.8, "direct_absorption_at_589_nm_per_μm": 140, "efficiency_of_an_ideal_solar_cell_0.5_μm_thick_by_direct_absorption_percent": 10.9}, "ground_state": {"method": "r²SCAN+rVV10", "program": "dft", "energy_above_hull_meV_per_atom": 22, "magnetic_order": "none"}, "notes_on_the_results": {"notes": ["Every transition is moved up by 0.19 eV, which makes the least direct gap 0.67 eV, as in HSE06. The band gap in HSE06 is 0.45 eV, and without phonons nothing is absorbed between the two.", "The transition across r²SCAN+rVV10's least direct gap, at a point near k = (0.15, 0, 0.84), is allowed: its Kane energy 2|p|²/m is 2.1 eV, as a mean over polarisations (0.01 across c and 6.2 along c).", "Up to 8 eV, the mean ε₂, smoothed, has a peak of 104 at 1.6 eV.", "Light of 589 nm lies above the direct gap, so the index there is the real part of a complex one, which we haven't tested and which can change fast with the wavelength. The mean index doesn't rise from 656 nm to 486, where it is 4.83 and 2.37, so it has no Abbe number.", "Sunlight (AM1.5G) offers 66.8 mA/cm² above the band gap of 0.45 eV, of which a film 500 nm thick on a mirror, with no reflection at its front, absorbs 61.0. With only the radiative loss of a perfect absorber with that gap, a film's efficiency would be 10.9%.", "Spin–orbit coupling, which is left out, narrows the least direct gap by 0.25 eV, and may move the onsets by as much. A solar cell's efficiency could be far from this one.", "The onsets share the error of HSE06's gap. In our tests on 27 semiconductors to which it gave under 1 eV, HSE06 missed the measured gap by 0.2 eV on average.", "The remaining notes are on the crystal's structure and ground state.", "In r²SCAN+rVV10, a gap as narrow as this crystal's is often half the real one, or less."]}, "run_times": {"this_property": ["HSE06 single point with band energies, 3 runs (7 atoms, 100 k-points): from 1.9 min (bands at 9 k-points) to 3.7 min (bands at 12 k-points) on 16 vCPUs, summing to 8.2 min.", "r²SCAN+rVV10 single point with independent-particle optics, 2 runs (7 atoms, 196 k-points): 23 s (1 k-point for the optics, 10 empty bands) and 17 min (35 empty bands) on 4 vCPUs (Intel Xeon).", "Together these used 3.4 vCPU-hours."]}}